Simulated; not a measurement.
{"formula": "Ba4RhSbO8", "space_group": "Cmmm", "property": "point defect", "of": {"defect": "Rh vacancy"}, "method": {"name": "HSE06 supercell at one k-point, with the atoms held where r²SCAN left them after a search in PBEsol, and corrected for its size", "program": "VASP 6.6.1, with our DFT code for the band gap and the permittivities, and pydefect 0.10.1 for the correction"}, "notes": ["Charges from +1 to −3 were calculated, in a supercell of 84 atoms whose images lie 11.5 Å apart. There, at one mean-value k-point, away from Γ, VASP relaxed 19 defect structures with PBEsol, and then, with r²SCAN, the best at each charge that the defect held. A relaxation stops, often at its first step in the second functional, once it is predicted to gain under 4 meV more in the first or 8 meV in the second, and that gain is counted. One that runs out of steps may have up to 50 meV left. The size correction (after Kumagai and Oba) uses a static permittivity of 12.8 to 15.8 by axis."], "caution": "Some of these results are doubtful; see the notes after them.", "values": {"host_band_gap_eV": 1.84, "stable_charges": null, "transition_levels": [{"charges": "0/-1", "above_valence_band_eV": null, "below_conduction_band_eV": null}, {"charges": "-1/-2", "above_valence_band_eV": null, "below_conduction_band_eV": null}, {"charges": "-2/-3", "above_valence_band_eV": 0.82, "below_conduction_band_eV": 1.03}]}, "structure": {"cell": {"a": 5.76, "b": 13.321, "c": 5.76}, "sites": [["Ba", "4i", 0, 0.3535, 0], ["Ba", "4j", 0, 0.144, 0.5], ["Rh", "2a", 0, 0, 0], ["Sb", "2c", 0.5, 0, 0.5], ["O", "4i", 0, 0.158, 0], ["O", "4j", 0, 0.3509, 0.5], ["O", "8o", 0.2535, 0, 0.2576]], "relaxed_in": "r²SCAN", "starting_structure": "a guess, made by putting other elements into another crystal's structure, and relaxing or resizing it with learned potentials"}, "ground_state": {"method": "r²SCAN", "program": "our DFT code", "energy_above_hull_meV_per_atom": 0, "magnetic_order": "none"}, "notes_on_the_results": {"notes": ["VASP then ran HSE06 on three of the defect's structures and on the perfect cell, with the atoms held. Those are the states that were stable in r²SCAN or might become so, and the hybrid hasn't tested any other charge. The valence-band top is the perfect cell's highest level, moved by r²SCAN's step from its k-point to the true top, and the gap of 1.8 eV is HSE06's by our DFT code. These values leave out spin–orbit coupling, which narrows the ground state's gap by 0.02 eV.", "As the Fermi level rises through the gap, the defect's charge seems to go from 0 to −1, then −2, then −3. (0/−1) isn't settled: at a charge of 0, a further hole may well be held like the one before it, but this method can't show by how much. (−1/−2) isn't settled: at a charge of −1, a further hole may well be held like the one before it, but this method can't show by how much. (−2/−3) lies 0.82 eV above the valence-band top and 1.03 eV below the conduction-band bottom. It isn't known whether the defect can turn positive.", "Counting from the valence-band top, the study from r²SCAN's energies, in the same gap, has (0/−1) not settled; (−1/−2) not settled; (−2/−3) not settled. Not all of that study's levels are settled.", "At a charge of −3, its 6 nearest O (at first 2.09 Å away) move by 0.1 to 0.3 Å outwards. At a charge of −2, with one unpaired electron and 61% of the atoms' spin on one Rh, its 6 nearest O (at first 2.09 Å away) move by 0.1 to 0.3 Å outwards.", "At a charge of −2, HSE06 leaves a force of 1.3 eV/Å, net of any in the perfect cell, on an atom, so that state might gain up to some tenths of an eV by relaxing. At a charge of −2 a carrier has a wide orbital, which in so small a cell gains up to 0.10 eV too much by exchange with itself, so it may be bound that much less.", "At a charge of +1 at least one starting structure didn't settle, or rearranged the whole cell, and is left out. At a charge of −1 or above, the vacancy's holes can bond the anions around it in many ways. So further starting structures brought those anions together, or moved one towards the empty site. The most promising new structures, if any, were also relaxed in r²SCAN, and count where it finds them clearly lower. A still lower one isn't ruled out. Not every starting structure settled in the search for a distortion that traps a hole at a charge of −3, so a lower state at a charge of −2 may have been missed.", "These further numbers aren't settled. By HSE06's own states, at −1, −2 and −3, (−1/−2) lies 0.20 eV inside the valence band. The energy of so spread a hole depends on the cell. At its one k-point, the perfect crystal's highest filled level lies 0.07 eV below the valence-band top, and the hole gains up to 0.10 eV by exchange with itself.", "The study in r²SCAN has these doubts, which the hybrid hasn't tested. With the Fermi level at the valence-band top, Sb on Rh's site and a distant vacancy of Sb together cost 4.4 eV less, so there this vacancy may turn into such a pair.", "The remaining notes are on the crystal's structure and ground state.", "In our tests on compounds of Rh, Ir, Pd, Pt or Au with oxygen or a halogen, so narrow a gap in r²SCAN was typically 45 to 65% narrower than HSE06's, which may itself be too wide."], "on_the_method": {"known_error": "This sort of defect wasn't checked systematically, but donors' levels deeper than 0.1 eV were 0.3 eV from measured ones on average, and anion vacancies' 0.5 eV."}}, "run_times": {"this_property": ["Our DFT code, r²SCAN single point (14 atoms, 48 k-points): 5 s on 4 vCPUs (AMD EPYC).", "Our DFT code, HSE06 single point with band energies (14 atoms, 90 k-points, bands at 4 k-points): 2.3 min on 16 vCPUs (Intel Xeon).", "Our DFT code, r²SCAN single point with band energies (14 atoms, 90 k-points, bands at 4 k-points): 10 s on 4 vCPUs (AMD EPYC).", "Our DFT code, r²SCAN DFPT Γ-point phonons, permittivity and Born charges with their ground state (14 atoms, 200 k-points, further k-points of its own for the field's response): 98 s on 16 vCPUs (AMD EPYC).", "pydefect, finite-size charge corrections, 23 runs: 2 to 4 s each on 4 vCPUs, summing to 61 s.", "Its runs, timed or not, include those on the perfect crystal, and the semilocal search for the defect's structures."]}}